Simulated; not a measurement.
{"formula": "ScMn6GaSn5", "space_group": "P-6m2", "property": "altermagnetism and spin splitting", "method": {"name": "r²SCAN", "program": "dft", "known_error": "Its classing of a given order agreed with a second analysis for all 137 antiferromagnets in our tests, so it is as sure as the calculated order and structure."}, "notes": ["In the calculated order, spins are parallel out to 2.73 Å, and opposed in 2/3 of the Mn–Mn pairs at 2.81 Å. The real crystal's pattern can be another.", "The values leave out spin–orbit coupling.", "The remaining notes are on the crystal's structure and ground state.", "r²SCAN puts grey tin, the reference for Sn, about 0.1 eV per atom too far below white tin, the metal (against the real difference in Mehl et al., arXiv:2010.07168). So a metal's formation energy can be about 0.1 eV too high for each Sn atom, as our fit to measured intermetallics also finds, with a wide scatter. That changes its energy above the hull only where elemental Sn is a competing phase.", "A non-collinear magnetic order, of which none was calculated, may be lower.", "r²SCAN can give a metal moments that are too large, or that the real one lacks, and can choose the wrong order.", "r²SCAN's large moments on Mn made several metals' volumes over 5% too large in our tests."], "caution": "The crystal's structure or ground state is in some doubt; see the notes after the results.", "values": {"is_altermagnet": false, "largest_spin_moment_within_a_sphere_μB": 3.57, "best_other_order_less_best_altermagnet_meV_per_magnetic_atom": -53}, "structure": {"cell": {"a": 5.544, "c": 8.899}, "sites": [["Sc", "1a", 0, 0, 0], ["Mn", "6n", 0.4976, 0.5024, 0.2406], ["Ga", "1c", "1/3", "2/3", 0], ["Sn", "1d", "1/3", "2/3", 0.5], ["Sn", "1e", "2/3", "1/3", 0], ["Sn", "1f", "2/3", "1/3", 0.5], ["Sn", "2g", 0, 0, 0.3311]], "relaxed_in": "r²SCAN", "starting_structure": "a calculated one, made by putting other elements into a structure from the Materials Project or the Crystallography Open Database and relaxing it with the learned potential PET-OMat"}, "ground_state": {"method": "r²SCAN", "program": "dft", "energy_above_hull_meV_per_atom": 9, "magnetic_order": "antiferromagnetic", "kind_of_order_is_decided_in_this_method": false}, "notes_on_the_results": {"notes": ["It isn't an altermagnet, since a translation takes one spin's atoms to the other's, which makes the two spins' bands the same at every k-point. Of the orders that were searched, the best altermagnet lies 53 meV per Mn higher. That compares the best order of each sort on the structure and k-points of the search's rougher runs, and so leaves out what each gains by relaxing.", "The remaining notes are on the crystal's structure and ground state.", "The magnetic order is undecided, since the lowest states are too close to rank with confidence.", "In its magnetic order, a distortion strains the crystal by up to 0.3% and shifts atoms by up to 0.05 Å, which is averaged out in the structure that is given."]}}